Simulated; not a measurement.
{"formula": "Zr4CS5", "space_group": "C2/m", "property": "relaxed structure and formation energy", "method": {"name": "r²SCAN", "program": "dft", "known_error": "On compounds other than oxides and halides in our tests, it missed measured formation enthalpies by 0.06 eV per atom and volumes by 1.6% on average. Its competing phases and elements may have used any of our builds. Put on one zero, their energies agreed within 0.13 meV per atom in nine of ten, but about one magnetic run in fifty ended in another state."}, "notes": ["A learned potential took the relaxation's first steps, and DFT finished it. No distortion of lower symmetry was looked for, except any that an order of spins or orbitals brings, so the crystal may be unstable against one.", "The hull is built from a list of measured and predicted phases of these elements, in the same method. Most of those were relaxed by a learned potential and then loosely by DFT, which in a few left the potential's cell as it was.", "In our tests the cohesive energies of 22 transition metals missed by 0.4 eV per atom on average, and a compound carries its elements' errors in proportion.", "The states at the Fermi level are averaged over about 0.1 eV.", "A label such as Zr1 counts that element's sites, in the structure's order.", "Our list of phases has no other structure of this formula, so none was compared."], "structure": {"cell": {"a": 15.675, "b": 3.555, "c": 7.168, "beta": 102.69}, "sites": [["Zr", "4i", 0.1537, 0, 0.0801], ["Zr", "4i", 0.4995, 0, 0.2289], ["C", "2a", 0, 0, 0], ["S", "2c", 0, 0, 0.5], ["S", "4i", 0.3306, 0, 0.1728], ["S", "4i", 0.3357, 0, 0.6671]], "relaxed_in": "r²SCAN", "before_relaxation": {"source": "a calculated one from the Alexandria database", "space_group": "C2/m", "cell": {"a": 15.725, "b": 3.556, "c": 7.209, "beta": 102.33}, "sites": [["Zr", "4i", 0.153, 0, 0.0776], ["Zr", "4i", 0.4992, 0, 0.2282], ["C", "2a", 0, 0, 0], ["S", "2c", 0, 0, 0.5], ["S", "4i", 0.3302, 0, 0.1755], ["S", "4i", 0.336, 0, 0.6683]]}}, "values": {"formation_energy_eV_per_atom": -1.667, "energy_above_hull_meV_per_atom": 44, "cohesive_energy_eV_per_atom": 6.18, "band_gap_eV": 0.0, "states_at_fermi_level_per_eV_per_atom": 0.34, "unenhanced_sommerfeld_coefficient_mJ_per_K2_per_mol_of_atoms": 0.79, "density_g_per_cm3": 4.58, "volume_Å3_per_atom": 19.48, "magnetic_order": "none", "dimensions_of_bonding": 3, "is_polar": false, "nearest_neighbours_Å": {"Zr–C": 2.35, "Zr–S": 2.52}, "neighbours": {"Zr1": "1 C at 2.35 Å and 5 S (2 at 2.52, 2 at 2.59 and 1 at 2.71 Å) [ZrCS₅ octahedron, angles 85 to 95°]", "Zr2": "2 C at 2.42 Å and 4 S (1 at 2.53, 1 at 2.59 and 2 at 2.63 Å) [ZrC₂S₄ octahedron, angles 85 to 95°]", "C": "6 Zr (2 at 2.35 and 4 at 2.42 Å)", "S1": "4 Zr at 2.63 Å", "S2": "4 Zr (3 at 2.59 and 1 at 2.71 Å)", "S3": "3 Zr (2 at 2.52 and 1 at 2.53 Å)"}, "shortest_distances_of_other_pairs_Å": {"Zr–Zr": 3.28}, "lowest_mixture_of_other_formulas": [{"formula": "Zr2S3", "space_group": "C2/m", "share_of_atoms": 0.75, "formation_energy_eV_per_atom": -1.866, "structure_is_by_analogy": true}, {"formula": "Zr2CS", "space_group": "P6_3/mmc", "share_of_atoms": 0.2, "formation_energy_eV_per_atom": -1.552, "structure_is_from": "the Materials Project"}, {"formula": "C", "share_of_atoms": 0.05}], "energy_above_that_mixture_meV_per_atom": 44}, "notes_on_the_results": {"notes": ["Through its 1 C and 5 S, Zr1 shares edges with 8 Zr, and corners with 2 Zr (Zr–C/S–Zr 175 to 180°). Through its 2 C and 4 S, Zr2 shares edges with 8 Zr, and corners with 5 Zr (Zr–C/S–Zr 175 to 180°).", "The formation energy is relative to ω-Zr (lower in r²SCAN than its usual form), graphite and orthorhombic S₈.", "No lower state came from starting with parallel spins."]}, "run_times": {"relaxation_and_ground_state": ["The learned potential PET-MAD, first guess at the structure, which DFT may not use (10 atoms): 13 s on 4 vCPUs (AMD EPYC).", "r²SCAN single point, 2 runs (10 atoms): 10 s (200 k-points, light settings) and 11 s (60 k-points, spin-polarised) on 4 vCPUs (AMD EPYC).", "r²SCAN single point, 3 runs (10 atoms): from 7 s to 10 s (both of those: 200 k-points, spin-polarised, light settings) on 16 vCPUs (AMD EPYC), summing to 26 s.", "r²SCAN relaxation (10 atoms, 240 k-points, 6 steps): 10 s on 16 vCPUs (AMD EPYC).", "r²SCAN single point with band energies (10 atoms, 240 k-points, bands at 341 k-points): 14 s on 16 vCPUs (AMD EPYC).", "Together these used 16 vCPU-minutes."]}}